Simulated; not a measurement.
{"formula": "YHfSi", "space_group": "P4/nmm", "property": "magnetic ground state among collinear orders", "method": {"name": "r²SCAN", "program": "dft", "known_error": "On metals with no moment on V to Ni or in an f shell in our tests, it told rightly whether a magnet has a net moment or is an antiferromagnet in 4 of 7, gave moments to 7 of 18 that have no magnetic order, and made weak magnets' moments several times too large. Its competing phases and elements may have used any of our builds. Put on one zero, their energies agreed within 0.13 meV per atom in nine of ten, but about one magnetic run in fifty ended in another state."}, "notes": ["The moments are spins alone, and a site's is that within a sphere whose radius is about 0.4 of its atom's shortest bond.", "The values leave out spin–orbit coupling."], "caution": "Some of these results are doubtful; see the notes after them.", "values": {"magnetic_order": "ferrimagnetic", "kind_of_order_is_decided_in_this_method": false, "net_moment_μB_per_formula_unit": 0.04, "magnetisation_T": 0.007, "site_moments_μB": {"Y": -0.08, "Hf": 0.15}, "spin_polarisation_at_fermi_level_percent": -19, "list_of_orders": [{"order": "parallel spins on Hf with Y opposed", "energy_meV_per_magnetic_atom": 0}, {"order": "no moments", "energy_meV_per_magnetic_atom": 2.6}]}, "structure": {"origin_choice": 2, "cell": {"a": 4.165, "c": 7.763}, "sites": [["Y", "2c", 0.25, 0.25, 0.3485], ["Hf", "2a", 0.75, 0.25, 0], ["Si", "2c", 0.25, 0.25, 0.7496]], "relaxed_in": "r²SCAN", "starting_structure": "a calculated one from the Alexandria database"}, "ground_state": {"method": "r²SCAN", "program": "dft", "energy_above_hull_meV_per_atom": 67}, "notes_on_the_results": {"notes": ["By their coarse meshes of k-points, the list's energies can be several meV off.", "The polarisation is averaged over about 0.1 eV, and is negative since it favours the minority spin.", "The magnetic order is undecided, since the lowest states are too close to rank with confidence. The values are for one of them. Spins are parallel out to 2.95 Å, and opposed in all of the Hf–Y pairs at 3.41 Å and in none of the Y–Y pairs at 3.77 Å. DFT often gives a metal weak moments that the real one lacks, so this one's may not be real.", "This is the lowest state found from ten collinear starts. The list's distances and energies, per Y or Hf atom, are from rougher runs with fewer k-points, on the structure relaxed from parallel spins. With the two compared states relaxed and with the full k-points, the best other state whose large spins aren't parallel lies 1.0 meV per Y or Hf atom higher."]}}